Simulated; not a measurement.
{"material": "In₀.₁₈₇₅Al₀.₇₅Ga₀.₀₆₂₅N/Al₀.₃₁₂₅Ga₀.₆₈₇₅N on In₀.₀₆₂₅Al₀.₉₃₇₅N(0001)", "family": "junctions of wurtzite nitrides and oxides", "design": {"substrate": "In0.0625Al0.9375N", "face": "0001", "first": "In0.1875Al0.75Ga0.0625N", "second": "Al0.3125Ga0.6875N"}, "junction": "In₀.₁₈₇₅Al₀.₇₅Ga₀.₀₆₂₅N/Al₀.₃₁₂₅Ga₀.₆₈₇₅N on In₀.₀₆₂₅Al₀.₉₃₇₅N(0001)", "substrate": "In0.0625Al0.9375N", "face": "0001", "method": "VASP. Each layer is strained to the substrate's lattice and relaxed in r²SCAN+rVV10. Its band edges are HSE06's, plus the shift that spin–orbit coupling gives the valence edge in r²SCAN. A superlattice of the two, relaxed in r²SCAN, lines them up. An alloy's conduction edge is the centre of its lowest unfolded valley.", "check_against_measurements": {"summary": "Against ten measured wurtzite junctions, all with GaN or ZnO as one side, changes in the barrier for holes were worse than predicting none. That comes from ScAlN on GaN, which missed a second-hand value (Jin et al., 2020, as quoted by Lonergan et al., 2026) by 0.79 eV. Our DFT code gives the same barrier within 0.01, and the cause is unchecked. Scandium was left out of these rules after that was seen. The other nine missed by 0.07 on average, where their measured barriers average only 0.11 and none is over 0.25, so they miss the bar too. Of four barriers for electrons, two came out at about half the measured value, and one at over twice it. Larger barriers are unchecked, and the gaps weren't scored.", "properties": {"barrier for electrons": {"bar": "missed, with only four measured junctions against the six needed, which were 0.18 eV off on barriers that average 0.33", "least_change_taken_as_resolved": "0.35 eV"}, "barrier for holes": {"bar": "missed, with an error in a change of 0.25 eV, or 0.09 without one junction with scandium, where predicting no change has 0.17 and the bar is half of that", "least_change_taken_as_resolved": "0.35 eV"}}, "failed": {"barrier for holes, counting one junction with scandium, which was then left out of the family": "an error in a change of 0.25 eV, against a bar of 0.09 and 0.17 for predicting no change"}}, "limits": "The atoms are at rest and the interfaces abrupt. Each layer is taken as coherent and uniform, whether or not it could be grown so. This method's gaps are mostly too small, by up to about 0.3 eV in cubic III–V compounds, 0.5 in cubic II–VI ones and 0.9 in ZnO, so it can close a narrow gap that is really open. On this polar face the layers' polarisation gives them fields. The barriers are the steps at the interfaces, without those. An alloy's small cell can split its top valence bands without any strain, which lifts its valence edge. The small cell also mixes the valleys, so the conduction edge can lie 0.3 eV above the cell's lowest level, and is then uncertain by about 0.1. The line-up is the mean over two cuts of the alloy's cell, of which the first is shown.", "definition": "A barrier is the step in energy that a carrier meets in passing from the first layer into the second, as the mean of the superlattice's two interfaces. For electrons it is the second layer's conduction edge less the first's, and for holes the first layer's valence edge less the second's.", "barriers_eV": {"HSE06": {"electrons": 0.106, "holes": -0.206}, "HSE06 with spin–orbit coupling": {"electrons": 0.106, "holes": -0.208}}, "alignment_as_calculated": "of type II, with electrons in the first layer and holes in the second, whose edges lie 3.82 eV apart, though its smaller barrier is near enough to zero for the method's error to change the type", "fields_along_0001_in_the_superlattices_layers_MV_per_cm": [0.2, 0.2], "first_layer": {"material": "In0.1875Al0.75Ga0.0625N", "cell": "one special quasirandom structure of 32 atoms", "unstrained_a_by_Vegards_law_A": 3.189, "mean_strain_in_plane_percent": -1.88, "strain_along_growth_axis_percent": 1.3, "mean_tensile_stress_in_plane_GPa": -8.4, "mean_bond_lengths_A": {"Al–N": 1.89, "Ga–N": 1.947, "In–N": 2.082}, "band_gap_eV": {"HSE06": 4.032, "HSE06 with spin–orbit coupling": 4.031}, "HSE06_valleys_above_conduction_edge_eV": {"Γ": [0.0], "U": [1.57, 1.56, 1.56], "K": [1.85], "M": [2.48, 2.46, 2.43]}, "r2SCAN_splitting_of_top_two_valence_bands_by_strain_and_the_cells_low_symmetry_eV": 0.05, "structure_before_relaxing": {"cell_A": [[6.258, 0.0, 0.0], [-3.129, 5.42, 0.0], [0.0, 0.0, 10.363]], "symbols": ["In", "N", "Al", "N", "Al", "N", "Al", "N", "Al", "N", "In", "N", "Al", "N", "Al", "N", "Al", "N", "Al", "N", "Ga", "N", "Al", "N", "Al", "N", "Al", "N", "In", "N", "Al", "N"], "positions_A": [[-0.0, 1.807, 1.295], [-0.0, 1.807, 3.239], [1.564, 0.903, 3.886], [1.564, 0.903, 0.648], [-0.0, 1.807, 6.477], [-0.0, 1.807, 8.42], [1.564, 0.903, 9.068], [1.564, 0.903, 5.829], [-1.564, 4.516, 1.295], [-1.564, 4.516, 3.239], [-0.0, 3.613, 3.886], [-0.0, 3.613, 0.648], [-1.564, 4.516, 6.477], [-1.564, 4.516, 8.42], [-0.0, 3.613, 9.068], [-0.0, 3.613, 5.829], [3.129, 1.807, 1.295], [3.129, 1.807, 3.239], [4.694, 0.903, 3.886], [4.694, 0.903, 0.648], [3.129, 1.807, 6.477], [3.129, 1.807, 8.42], [4.694, 0.903, 9.068], [4.694, 0.903, 5.829], [1.564, 4.516, 1.295], [1.564, 4.516, 3.239], [3.129, 3.613, 3.886], [3.129, 3.613, 0.648], [1.564, 4.516, 6.477], [1.564, 4.516, 8.42], [3.129, 3.613, 9.068], [3.129, 3.613, 5.829]]}, "structure_after_relaxing": {"cell_A": [[6.258, 0.0, 0.0], [-3.129, 5.42, 0.0], [0.0, 0.0, 10.379]], "symbols": ["In", "N", "Al", "N", "Al", "N", "Al", "N", "Al", "N", "In", "N", "Al", "N", "Al", "N", "Al", "N", "Al", "N", "Ga", "N", "Al", "N", "Al", "N", "Al", "N", "In", "N", "Al", "N"], "positions_A": [[0.015, 1.791, 1.299], [0.013, 1.677, 3.384], [1.573, 0.888, 3.917], [1.696, 0.839, 0.535], [-0.008, 1.777, 6.526], [-0.015, 1.784, 8.466], [1.574, 0.89, 9.043], [1.541, 0.867, 5.857], [-1.57, 4.539, 1.24], [-1.677, 4.614, 3.124], [-0.014, 3.659, 3.947], [-0.017, 3.746, 0.595], [-1.585, 4.506, 6.532], [-1.602, 4.506, 8.442], [-0.031, 3.613, 9.084], [-0.108, 3.544, 6.046], [3.119, 1.791, 1.281], [3.116, 1.798, 3.22], [4.684, 0.907, 3.871], [4.562, 0.858, 0.593], [3.144, 1.819, 6.468], [3.128, 1.818, 8.447], [4.667, 0.91, 9.111], [4.725, 1.011, 5.757], [1.56, 4.533, 1.228], [1.676, 4.598, 3.142], [3.144, 3.626, 3.789], [3.135, 3.597, 0.669], [1.631, 4.519, 6.571], [1.573, 4.507, 8.669], [3.138, 3.595, 9.146], [3.275, 3.584, 5.69]]}}, "second_layer": {"material": "Al0.3125Ga0.6875N", "cell": "one special quasirandom structure of 32 atoms", "unstrained_a_by_Vegards_law_A": 3.157, "mean_strain_in_plane_percent": -0.89, "strain_along_growth_axis_percent": 0.58, "mean_tensile_stress_in_plane_GPa": -4.0, "mean_bond_lengths_A": {"Al–N": 1.887, "Ga–N": 1.936}, "band_gap_eV": {"HSE06": 3.931, "HSE06 with spin–orbit coupling": 3.929}, "HSE06_valleys_above_conduction_edge_eV": {"Γ": [0.0], "U": [1.66, 1.66, 1.65], "K": [2.22], "M": [2.65, 2.65, 2.66]}, "r2SCAN_splitting_of_top_two_valence_bands_by_strain_and_the_cells_low_symmetry_eV": 0.012, "structure_before_relaxing": {"cell_A": [[6.258, 0.0, 0.0], [-3.129, 5.42, 0.0], [0.0, 0.0, 10.285]], "symbols": ["Al", "N", "Ga", "N", "Al", "N", "Ga", "N", "Al", "N", "Ga", "N", "Ga", "N", "Ga", "N", "Ga", "N", "Al", "N", "Ga", "N", "Ga", "N", "Al", "N", "Ga", "N", "Ga", "N", "Ga", "N"], "positions_A": [[-0.0, 1.807, 1.286], [-0.0, 1.807, 3.214], [1.564, 0.903, 3.857], [1.564, 0.903, 0.643], [-0.0, 1.807, 6.428], [-0.0, 1.807, 8.356], [1.564, 0.903, 8.999], [1.564, 0.903, 5.785], [-1.564, 4.516, 1.286], [-1.564, 4.516, 3.214], [-0.0, 3.613, 3.857], [-0.0, 3.613, 0.643], [-1.564, 4.516, 6.428], [-1.564, 4.516, 8.356], [-0.0, 3.613, 8.999], [-0.0, 3.613, 5.785], [3.129, 1.807, 1.286], [3.129, 1.807, 3.214], [4.694, 0.903, 3.857], [4.694, 0.903, 0.643], [3.129, 1.807, 6.428], [3.129, 1.807, 8.356], [4.694, 0.903, 8.999], [4.694, 0.903, 5.785], [1.564, 4.516, 1.286], [1.564, 4.516, 3.214], [3.129, 3.613, 3.857], [3.129, 3.613, 0.643], [1.564, 4.516, 6.428], [1.564, 4.516, 8.356], [3.129, 3.613, 8.999], [3.129, 3.613, 5.785]]}, "structure_after_relaxing": {"cell_A": [[6.258, 0.0, 0.0], [-3.129, 5.42, 0.0], [0.0, 0.0, 10.289]], "symbols": ["Al", "N", "Ga", "N", "Al", "N", "Ga", "N", "Al", "N", "Ga", "N", "Ga", "N", "Ga", "N", "Ga", "N", "Al", "N", "Ga", "N", "Ga", "N", "Al", "N", "Ga", "N", "Ga", "N", "Ga", "N"], "positions_A": [[-0.003, 1.806, 1.292], [-0.036, 1.786, 3.179], [1.555, 0.902, 3.85], [1.527, 0.887, 0.68], [-0.005, 1.805, 6.412], [-0.003, 1.809, 8.305], [1.554, 0.908, 9.013], [1.53, 0.921, 5.8], [-1.562, 4.517, 1.279], [-1.562, 4.519, 3.163], [0.0, 3.61, 3.839], [0.002, 3.609, 0.704], [-1.56, 4.516, 6.431], [-1.562, 4.514, 8.375], [0.002, 3.603, 9.027], [0.001, 3.574, 5.79], [3.131, 1.802, 1.295], [3.162, 1.785, 3.242], [4.702, 0.901, 3.843], [4.731, 0.884, 0.675], [3.137, 1.802, 6.419], [3.131, 1.806, 8.371], [4.703, 0.906, 9.015], [4.732, 0.922, 5.741], [1.562, 4.52, 1.291], [1.561, 4.559, 3.184], [3.127, 3.621, 3.839], [3.126, 3.651, 0.691], [1.562, 4.524, 6.421], [1.561, 4.516, 8.365], [3.127, 3.615, 9.028], [3.13, 3.616, 5.779]]}}, "superlattice_before_relaxing": {"cell_A": [[6.258, 0.0, 0.0], [-3.129, 5.42, 0.0], [0.0, 0.0, 31.003]], "symbols": ["In", "N", "Al", "N", "Al", "N", "Al", "N", "Al", "N", "In", "N", "Al", "N", "Al", "N", "Al", "N", "Al", "N", "Ga", "N", "Al", "N", "Al", "N", "Al", "N", "In", "N", "Al", "N", "In", "N", "Al", "N", "Al", "N", "In", "N", "Al", "N", "Al", "N", "Al", "N", "Al", "N", "Al", "N", "Ga", "N", "Al", "N", "Ga", "N", "Al", "N", "Ga", "N", "Ga", "N", "Ga", "N", "Ga", "N", "Al", "N", "Ga", "N", "Ga", "N", "Al", "N", "Ga", "N", "Ga", "N", "Ga", "N", "Al", "N", "Ga", "N", "Al", "N", "Ga", "N", "Ga", "N", "Al", "N", "Al", "N", "Ga", "N"], "positions_A": [[0.015, 1.791, 1.299], [0.013, 1.677, 3.384], [1.573, 0.888, 3.917], [1.696, 0.839, 0.535], [-0.008, 1.777, 6.526], [-0.015, 1.784, 8.466], [1.574, 0.89, 9.043], [1.541, 0.867, 5.857], [-1.57, 4.539, 1.24], [-1.677, 4.614, 3.124], [-0.014, 3.659, 3.947], [-0.017, 3.746, 0.595], [-1.585, 4.506, 6.532], [-1.602, 4.506, 8.442], [-0.031, 3.613, 9.084], [-0.108, 3.544, 6.046], [3.119, 1.791, 1.281], [3.116, 1.798, 3.22], [4.684, 0.907, 3.871], [4.562, 0.858, 0.593], [3.144, 1.819, 6.468], [3.128, 1.818, 8.447], [4.667, 0.91, 9.111], [4.725, 1.011, 5.757], [1.56, 4.533, 1.228], [1.676, 4.598, 3.142], [3.144, 3.626, 3.789], [3.135, 3.597, 0.669], [1.631, 4.519, 6.571], [1.573, 4.507, 8.669], [3.138, 3.595, 9.146], [3.275, 3.584, 5.69], [0.015, 1.791, 11.679], [0.013, 1.677, 13.763], [1.573, 0.888, 14.297], [1.696, 0.839, 10.914], [-1.57, 4.539, 11.62], [-1.677, 4.614, 13.503], [-0.014, 3.659, 14.327], [-0.017, 3.746, 10.975], [3.119, 1.791, 11.661], [3.116, 1.798, 13.6], [4.684, 0.907, 14.251], [4.562, 0.858, 10.972], [1.56, 4.533, 11.608], [1.676, 4.598, 13.521], [3.144, 3.626, 14.169], [3.135, 3.597, 11.048], [-0.003, 1.806, 16.861], [-0.036, 1.786, 18.748], [1.555, 0.902, 19.419], [1.527, 0.887, 16.249], [-0.005, 1.805, 21.981], [-0.003, 1.809, 23.874], [1.554, 0.908, 24.582], [1.53, 0.921, 21.369], [-1.562, 4.517, 16.848], [-1.562, 4.519, 18.732], [0.0, 3.61, 19.408], [0.002, 3.609, 16.273], [-1.56, 4.516, 22.001], [-1.562, 4.514, 23.944], [0.002, 3.603, 24.596], [0.001, 3.574, 21.359], [3.131, 1.802, 16.865], [3.162, 1.785, 18.811], [4.702, 0.901, 19.412], [4.731, 0.884, 16.244], [3.137, 1.802, 21.988], [3.131, 1.806, 23.94], [4.703, 0.906, 24.584], [4.732, 0.922, 21.31], [1.562, 4.52, 16.86], [1.561, 4.559, 18.753], [3.127, 3.621, 19.408], [3.126, 3.651, 16.26], [1.562, 4.524, 21.99], [1.561, 4.516, 23.934], [3.127, 3.615, 24.597], [3.13, 3.616, 21.348], [-0.003, 1.806, 27.15], [-0.036, 1.786, 29.037], [1.555, 0.902, 29.708], [1.527, 0.887, 26.538], [-1.562, 4.517, 27.138], [-1.562, 4.519, 29.021], [0.0, 3.61, 29.698], [0.002, 3.609, 26.562], [3.131, 1.802, 27.154], [3.162, 1.785, 29.1], [4.702, 0.901, 29.701], [4.731, 0.884, 26.533], [1.562, 4.52, 27.149], [1.561, 4.559, 29.042], [3.127, 3.621, 29.698], [3.126, 3.651, 26.55]]}, "superlattice_after_relaxing": {"cell_A": [[6.258, 0.0, 0.0], [-3.129, 5.42, 0.0], [0.0, 0.0, 31.003]], "symbols": ["In", "N", "Al", "N", "Al", "N", "Al", "N", "Al", "N", "In", "N", "Al", "N", "Al", "N", "Al", "N", "Al", "N", "Ga", "N", "Al", "N", "Al", "N", "Al", "N", "In", "N", "Al", "N", "In", "N", "Al", "N", "Al", "N", "In", "N", "Al", "N", "Al", "N", "Al", "N", "Al", "N", "Al", "N", "Ga", "N", "Al", "N", "Ga", "N", "Al", "N", "Ga", "N", "Ga", "N", "Ga", "N", "Ga", "N", "Al", "N", "Ga", "N", "Ga", "N", "Al", "N", "Ga", "N", "Ga", "N", "Ga", "N", "Al", "N", "Ga", "N", "Al", "N", "Ga", "N", "Ga", "N", "Al", "N", "Al", "N", "Ga", "N"], "positions_A": [[0.009, 1.797, 1.301], [0.024, 1.683, 3.391], [1.587, 0.895, 3.92], [1.704, 0.845, 0.598], [-0.001, 1.784, 6.538], [-0.015, 1.788, 8.479], [1.571, 0.894, 9.061], [1.547, 0.874, 5.863], [-1.559, 4.545, 1.262], [-1.664, 4.615, 3.143], [0.001, 3.663, 3.96], [0.013, 3.767, 0.642], [-1.579, 4.514, 6.541], [-1.604, 4.512, 8.452], [-0.036, 3.617, 9.094], [-0.102, 3.551, 6.06], [3.144, 1.796, 1.276], [3.137, 1.805, 3.224], [4.698, 0.918, 3.891], [4.578, 0.844, 0.554], [3.146, 1.824, 6.482], [3.124, 1.821, 8.46], [4.664, 0.916, 9.119], [4.731, 1.02, 5.775], [1.583, 4.548, 1.265], [1.693, 4.609, 3.169], [3.158, 3.63, 3.807], [3.14, 3.616, 0.691], [1.637, 4.526, 6.584], [1.57, 4.511, 8.682], [3.136, 3.598, 9.154], [3.28, 3.588, 5.706], [-0.0, 1.795, 11.693], [-0.011, 1.681, 13.783], [1.561, 0.889, 14.286], [1.686, 0.842, 10.937], [-1.584, 4.538, 11.633], [-1.697, 4.605, 13.522], [-0.009, 3.673, 14.32], [-0.029, 3.749, 10.984], [3.113, 1.798, 11.675], [3.112, 1.806, 13.622], [4.67, 0.885, 14.27], [4.552, 0.863, 10.978], [1.554, 4.536, 11.601], [1.671, 4.599, 13.501], [3.113, 3.636, 14.205], [3.128, 3.598, 11.051], [-0.015, 1.763, 16.834], [-0.044, 1.755, 18.727], [1.548, 0.892, 19.409], [1.532, 0.858, 16.188], [-0.01, 1.798, 21.965], [-0.002, 1.807, 23.861], [1.551, 0.907, 24.577], [1.528, 0.914, 21.359], [-1.595, 4.509, 16.859], [-1.589, 4.509, 18.735], [-0.009, 3.592, 19.366], [-0.009, 3.603, 16.426], [-1.559, 4.506, 21.986], [-1.558, 4.514, 23.932], [0.003, 3.6, 24.587], [-0.004, 3.563, 21.331], [3.12, 1.798, 16.818], [3.154, 1.774, 18.777], [4.693, 0.89, 19.4], [4.701, 0.854, 16.174], [3.133, 1.79, 21.986], [3.131, 1.801, 23.937], [4.708, 0.904, 24.578], [4.725, 0.915, 21.297], [1.572, 4.513, 16.867], [1.569, 4.549, 18.754], [3.118, 3.601, 19.415], [3.115, 3.648, 16.144], [1.553, 4.514, 21.971], [1.559, 4.516, 23.92], [3.127, 3.617, 24.576], [3.126, 3.603, 21.349], [0.002, 1.812, 27.16], [-0.028, 1.798, 29.065], [1.589, 0.902, 29.677], [1.529, 0.893, 26.536], [-1.561, 4.517, 27.123], [-1.563, 4.516, 29.003], [0.01, 3.643, 29.694], [0.008, 3.611, 26.556], [3.138, 1.816, 27.13], [3.174, 1.806, 29.066], [4.687, 0.899, 29.681], [4.741, 0.889, 26.529], [1.572, 4.521, 27.134], [1.58, 4.558, 29.024], [3.137, 3.624, 29.714], [3.131, 3.659, 26.524]]}, "run_times": ["r²SCAN+rVV10 relaxation of a strained layer in VASP, 2 runs (32 atoms): 972 to 1,049 s each on 16 vCPUs (AMD EPYC).", "r²SCAN and HSE06 levels of a strained layer in VASP, 2 runs (32 atoms): 1,382 to 1,775 s each on 16 vCPUs (AMD EPYC, Intel Xeon).", "r²SCAN levels of a strained layer, without and with spin–orbit coupling, in VASP, 2 runs (32 atoms): 491 to 1,090 s each on 16 vCPUs (AMD EPYC, Intel Xeon).", "r²SCAN relaxation of the superlattice in VASP, 2 runs (96 atoms): 1,507 to 2,021 s each on 60 vCPUs (AMD EPYC)."]}